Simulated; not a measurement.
{"material": "amorphous Hf₅₂Al₄₈ oxide", "family": "amorphous high-κ oxides", "design": {"base": "Hf", "second": "Al", "second_percent": 48, "third": null, "third_percent": 0, "fourth": null, "fourth_percent": 0, "nitrogen": 0}, "nominal_atomic_percent": {"Al": 17.39, "Hf": 18.84, "O": 63.77}, "method": "One cell of this glass, which learned potentials quenched from the melt and DFT then relaxed. One cell's values scatter about the glass's. Springs kept the hot anions from pairing. So fast a quench leaves more disorder than a real glass has, and the composition may really crystallise or unmix. VASP then calculated the cells in r²SCAN+rVV10 at one k-point, without spin. A learned potential proposes how the ions follow a strain or a field, and directions in which it slides are pinned. That can leave one cell's modulus a fifth too high. The moduli are Voigt's averages, an upper bound. Neighbours are counted within 1.32 times the cation's usual distance to its three nearest anions, and their means are over the cations. The mean bond length averages each kind of bond's median. The formation energy is from the elements' crystals and molecules, with no correction. The electrons' responses are plain r²SCAN's. The spectrum is of independent electrons on a finer mesh, with the empty bands raised by HSE06's shift. Tauc's line is fitted where α is 30,000 to 200,000 per cm, and no gap is given where it ends well below the cells' lowest transitions. The index is at 633 nm, from ε∞ in a finite field, with that spectrum's dispersion.", "check_against_measurements": {"summary": "Against measurements on dense films and bulk glasses of oxides and oxynitrides, this method's mean error, and its root-mean-square error in a change, were: density 1% low and 5% (45 cases); Young's modulus 18% low and 21% (29 cases); index 1% high and 3% (34 cases); dielectric constant κ 3% low and 37% (76 cases); Tauc gap 13% low and 23% (31 cases, and 1 with no value). Over amorphous materials of all sorts, they were 1% high and 2% for 50 bond lengths, and 1% high and 13% for 53 coordination numbers. No formation energy or thermal conductivity was compared.", "properties": {"density": {"bar": "met", "least_change_taken_as_resolved": "12%"}, "Young's modulus": {"bar": "missed, with an error in a change of 21% (23% among films), against a bar of 11% and 64% for predicting no change", "least_change_taken_as_resolved": "26%"}, "refractive index": {"bar": "missed, with an error in a change of 4.1% among films, against a bar of 3.5% and 19% for predicting no change", "least_change_taken_as_resolved": "7%"}, "dielectric constant κ": {"bar": "missed, with an error in a change of 37% (45% among films), against a bar of 15% and 90% for predicting no change", "least_change_taken_as_resolved": "57%"}, "Tauc gap": {"bar": "missed, with an error in a change of 23%, against a bar of 9% and 39% for predicting no change", "least_change_taken_as_resolved": "26%"}, "mean bond length": {"bar": "missed, with an error in a change of 2.7% among films, against a bar of 2% and 22% for predicting no change", "least_change_taken_as_resolved": "4%"}, "mean coordination number": {"bar": "missed, with an error in a change of 13% (15% among films), against a bar of 10% and 69% for predicting no change", "least_change_taken_as_resolved": "17%"}}}, "atoms_in_the_cell": {"Al": 18, "Hf": 19, "O": 65}, "density_g_per_cm3": 7.121, "youngs_modulus_gpa": 155.495, "mean_coordination": 5.811, "mean_bond_length_angstrom": 2.0, "formation_energy_ev_per_atom": -3.511, "bulk_modulus_gpa": 156.602, "shear_modulus_gpa": 58.259, "failures": [], "structure_from_the_learned_potential": {"cubic_cell_side_angstrom": 10.488, "positions_angstrom": {"Al": [[8.453, 8.894, 3.904], [10.486, 4.775, 7.387], [0.444, 7.117, 9.072], [0.334, 9.917, 7.09], [4.588, 10.033, 7.247], [3.511, 6.766, 9.882], [0.731, 0.093, 4.472], [5.512, 9.001, 4.589], [3.561, 6.452, 4.596], [0.534, 7.538, 5.752], [7.922, 0.738, 5.001], [8.542, 3.58, 9.525], [1.31, 6.185, 3.195], [8.561, 6.247, 10.35], [1.117, 1.393, 1.671], [9.61, 4.01, 1.972], [5.021, 1.957, 8.223], [4.175, 3.832, 6.458]], "Hf": [[1.399, 4.164, 10.457], [5.914, 8.646, 9.859], [7.871, 0.755, 8.41], [6.149, 6.796, 2.167], [3.649, 4.784, 2.014], [2.666, 9.744, 9.638], [7.353, 3.551, 6.629], [6.824, 3.36, 2.761], [8.714, 5.905, 4.347], [4.668, 1.605, 4.485], [1.332, 3.348, 4.537], [5.432, 4.418, 9.61], [3.315, 9.036, 2.197], [8.268, 0.732, 1.168], [1.876, 2.005, 7.584], [5.535, 6.624, 6.989], [0.035, 8.754, 1.665], [4.34, 1.56, 1.188], [8.536, 7.743, 7.164]], "O": [[4.703, 7.723, 5.47], [8.747, 1.85, 9.925], [6.819, 2.676, 8.52], [7.41, 10.071, 10.093], [8.102, 1.648, 6.472], [8.052, 5.105, 2.38], [2.945, 3.087, 1.266], [6.434, 1.668, 1.472], [6.699, 1.669, 4.116], [0.489, 3.009, 1.394], [1.183, 1.621, 3.516], [0.753, 1.056, 6.141], [4.846, 2.46, 9.95], [1.646, 5.544, 1.52], [7.6, 4.131, 4.691], [9.012, 3.894, 7.824], [5.965, 0.369, 7.956], [5.615, 4.764, 1.231], [3.41, 5.053, 10.291], [2.537, 4.7, 3.739], [7.129, 9.602, 4.926], [10.297, 0.305, 1.166], [2.901, 7.244, 3.023], [10.051, 7.458, 0.15], [9.393, 0.036, 4.322], [1.031, 3.676, 6.486], [7.364, 4.85, 9.891], [5.444, 2.533, 6.289], [7.15, 7.31, 0.402], [4.559, 10.04, 0.303], [9.005, 6.577, 8.657], [10.362, 4.607, 3.593], [8.516, 9.376, 2.172], [3.99, 0.418, 2.973], [7.506, 7.339, 3.548], [9.618, 4.646, 0.21], [10.299, 7.192, 3.007], [0.217, 8.013, 7.507], [2.18, 7.645, 9.179], [9.031, 9.855, 7.476], [0.881, 5.407, 8.782], [1.741, 6.583, 5.006], [9.292, 7.954, 5.198], [1.014, 2.728, 9.13], [3.999, 5.483, 6.038], [3.14, 2.67, 5.402], [8.615, 2.537, 2.263], [2.447, 0.747, 0.656], [5.844, 4.663, 7.476], [4.935, 5.786, 3.439], [9.952, 5.894, 6.128], [7.345, 6.366, 6.13], [1.907, 8.751, 0.766], [3.616, 3.294, 7.996], [4.462, 7.538, 0.732], [1.093, 9.231, 5.613], [4.244, 8.843, 8.468], [5.29, 8.577, 2.907], [4.749, 3.017, 2.997], [1.219, 0.007, 8.496], [5.013, 6.451, 8.979], [3.556, 0.8, 7.964], [1.422, 9.625, 3.039], [4.627, 10.278, 5.515], [6.698, 8.19, 7.934]]}}, "structure_relaxed_by_dft": {"cubic_cell_side_angstrom": 10.466, "positions_angstrom": {"Al": [[8.428, 8.883, 3.9], [10.464, 4.772, 7.368], [0.438, 7.107, 9.053], [0.326, 9.902, 7.069], [4.582, 10.003, 7.226], [3.509, 6.756, 9.858], [0.729, 0.091, 4.45], [5.502, 8.989, 4.575], [3.564, 6.439, 4.588], [0.543, 7.529, 5.74], [7.904, 0.745, 5.003], [8.54, 3.58, 9.511], [1.308, 6.153, 3.201], [8.545, 6.241, 10.338], [1.112, 1.398, 1.643], [9.593, 4.006, 1.968], [5.005, 1.948, 8.201], [4.159, 3.824, 6.451]], "Hf": [[1.405, 4.161, 10.428], [5.907, 8.622, 9.834], [7.853, 0.766, 8.394], [6.146, 6.773, 2.163], [3.636, 4.777, 2.02], [2.659, 9.72, 9.602], [7.331, 3.573, 6.617], [6.807, 3.359, 2.762], [8.709, 5.905, 4.338], [4.654, 1.605, 4.471], [1.319, 3.312, 4.532], [5.427, 4.402, 9.604], [3.314, 9.005, 2.188], [8.241, 0.726, 1.171], [1.861, 1.999, 7.572], [5.523, 6.614, 6.98], [0.041, 8.734, 1.673], [4.326, 1.548, 1.182], [8.52, 7.728, 7.146]], "O": [[4.696, 7.709, 5.453], [8.722, 1.853, 9.912], [6.796, 2.681, 8.503], [7.401, 10.046, 10.068], [8.088, 1.668, 6.465], [8.036, 5.109, 2.364], [2.934, 3.076, 1.253], [6.412, 1.655, 1.475], [6.682, 1.657, 4.104], [0.484, 3.006, 1.385], [1.185, 1.601, 3.484], [0.744, 1.074, 6.103], [4.836, 2.442, 9.927], [1.629, 5.515, 1.525], [7.59, 4.12, 4.673], [8.989, 3.902, 7.811], [5.952, 0.37, 7.932], [5.608, 4.748, 1.231], [3.403, 5.045, 10.267], [2.522, 4.67, 3.738], [7.114, 9.586, 4.935], [10.274, 0.299, 1.159], [2.909, 7.19, 2.998], [10.038, 7.445, 0.156], [9.368, 0.047, 4.305], [1.018, 3.667, 6.473], [7.359, 4.847, 9.868], [5.434, 2.532, 6.271], [7.143, 7.301, 0.405], [4.54, 10.006, 0.296], [8.998, 6.573, 8.648], [10.334, 4.577, 3.598], [8.495, 9.346, 2.17], [3.984, 0.408, 2.962], [7.482, 7.331, 3.558], [9.608, 4.648, 0.211], [10.271, 7.157, 3.015], [0.218, 8.013, 7.495], [2.174, 7.636, 9.162], [9.004, 9.842, 7.446], [0.891, 5.404, 8.751], [1.754, 6.579, 4.995], [9.274, 7.951, 5.188], [0.984, 2.725, 9.11], [3.991, 5.471, 6.025], [3.125, 2.654, 5.395], [8.592, 2.539, 2.252], [2.436, 0.74, 0.637], [5.799, 4.652, 7.465], [4.939, 5.757, 3.439], [9.938, 5.901, 6.115], [7.333, 6.323, 6.129], [1.904, 8.73, 0.764], [3.588, 3.272, 7.98], [4.455, 7.51, 0.739], [1.094, 9.221, 5.598], [4.242, 8.806, 8.44], [5.288, 8.56, 2.896], [4.731, 3.011, 2.986], [1.208, 0.026, 8.467], [5.029, 6.442, 8.981], [3.544, 0.784, 7.947], [1.422, 9.574, 3.043], [4.61, 10.259, 5.496], [6.686, 8.177, 7.909]]}}, "run_times": ["melt and quench on the learned potential PET-MAD-S 1.6, 6 runs (97 to 102 atoms): 4,659 to 7,549 s each on 4 vCPUs (AMD EPYC, Intel Xeon).", "r²SCAN+rVV10 relaxation in VASP, 6 runs (97 to 102 atoms): 228 to 527 s each on 16 vCPUs (AMD EPYC, Intel Xeon).", "r²SCAN response to a field in VASP, 4 runs (97 to 102 atoms): 668 to 1,150 s each on 16 vCPUs (AMD EPYC, Intel Xeon).", "r²SCAN+rVV10 force constants in VASP, 4 runs (97 to 102 atoms): 472 to 874 s each on 16 vCPUs (AMD EPYC).", "r²SCAN+rVV10 elastic constants in VASP, 6 runs (97 to 102 atoms): 650 to 1,398 s each on 16 vCPUs (AMD EPYC, Intel Xeon).", "HSE06 levels in VASP, 4 runs (97 to 102 atoms): 147 to 230 s each on 16 vCPUs (AMD EPYC, Intel Xeon).", "r²SCAN optical spectrum in VASP, 4 runs (97 to 102 atoms): 400 to 492 s each on 16 vCPUs (AMD EPYC, Intel Xeon)."]}